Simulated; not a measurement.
{"formula": "MgO", "space_group": "P3m1", "property": "elastic stiffness", "method": {"name": "r²SCAN, from the stresses under strains of about 1% with the atoms relaxed, at 0 K", "program": "dft", "known_error": "In our tests of r²SCAN on semiconductors and insulators without moments, the bulk modulus was typically 6% from the measured one (167 crystals), and the shear modulus 4%, mostly too high (57)."}, "notes": ["The constants are the independent ones, in Voigt's notation, with x along a and y in the plane of a and b.", "The first three moduli are a polycrystal's, as Hill's means of Reuss's and Voigt's bounds, and they give the sound speeds and the Debye temperature. The hydrostatic bulk modulus is a single crystal's, in the limit of zero pressure. The minimum conductivity is Cahill's estimate of what vibrations alone would carry in the same solid fully disordered, at high temperature, and isn't the crystal's.", "An elastically stable crystal can still have unstable vibrations.", "The remaining notes are on the crystal's structure and ground state.", "The gap in r²SCAN is typically 20 to 30% too narrow, by our tests."], "structure": {"cell": {"a": 3.256, "c": 15.486}, "sites": [["Mg", "1a", 0, 0, 0], ["Mg", "1a", 0, 0, 0.3318], ["Mg", "1a", 0, 0, 0.6656], ["Mg", "1b", "1/3", "2/3", 0.1662], ["Mg", "1b", "1/3", "2/3", 0.4974], ["Mg", "1c", "2/3", "1/3", 0.8318], ["O", "1a", 0, 0, 0.2043], ["O", "1a", 0, 0, 0.5368], ["O", "1a", 0, 0, 0.8712], ["O", "1b", "1/3", "2/3", 0.0387], ["O", "1b", "1/3", "2/3", 0.3699], ["O", "1c", "2/3", "1/3", 0.7043]], "relaxed_in": "r²SCAN", "starting_structure": "a calculated one from the Alexandria database"}, "values": {"bulk_modulus_GPa": 125, "shear_modulus_GPa": 52.2, "young_modulus_GPa": 137, "poisson_ratio": 0.32, "elastically_stable": true, "elastic_constants_GPa": {"C11": 202, "C12": 105, "C13": 83.6, "C33": 185, "C44": 53.8, "C14": -0.1}, "density_g_per_cm3": 2.82, "hydrostatic_bulk_modulus_GPa": 125, "bulk_modulus_bounds_GPa": [125, 126], "shear_modulus_bounds_GPa": [52.0, 52.3], "universal_anisotropy_index": 0.03, "bulk_over_shear_modulus": 2.4, "young_moduli_along_x_y_z_GPa": [136, 136, 140], "linear_compressibilities_along_x_y_z_per_TPa": [2.37, 2.37, 3.26], "longitudinal_sound_speed_km_per_s": 8.31, "transverse_sound_speed_km_per_s": 4.3, "mean_sound_speed_km_per_s": 4.81, "debye_temperature_K": 628, "minimum_lattice_thermal_conductivity_W_per_m_K": 1.8}, "measured": ["Measured on MgO (Fm-3m): Debye temperature 945 K (300 K, from elastic constants).", "Measured on MgO (Fm-3m): Debye temperature 936 K (298 K, from elastic constants).", "Measured on MgO (Fm-3m): Debye temperature 940 K (from elastic constants, low-temperature limit).", "Measured on MgO (Fm-3m): Poisson's ratio 0.173 (isotropic-solid value).", "Measured on MgO (Fm-3m): Poisson's ratio 0.18 (298 K).", "Measured on MgO (Fm-3m): Poisson's ratio 0.18 (295 K, Voigt-Reuss-Hill average of measured elastic constants).", "Measured on MgO (cubic, Fm-3m): Young's modulus 300 GPa (polycrystal, 293 K).", "Measured on MgO (Fm-3m): Young's modulus 305 GPa (polycrystal, fully dense).", "Measured on MgO (phase not stated): Young's modulus 310 GPa (single crystal, 298 K, whisker, along whisker axis).", "Measured on MgO (periclase, Fm-3m): bulk modulus 163 GPa (adiabatic).", "Measured on MgO (periclase, Fm-3m): bulk modulus 160.3 GPa.", "Measured on MgO (Fm-3m): density 3.58 g/cm³ (Irtran 5).", "Measured on MgO (periclase, Fm-3m): density 3.58 g/cm³ (298 K).", "Measured on MgO (magnesia, Fm-3m): density 3.58 g/cm³.", "Measured on MgO (rock salt, Fm-3m): longitudinal speed of sound 9.708 km/s (298 K, Hill average from single-crystal constants, ultrasonic pulse).", "Measured on MgO (rock salt, Fm-3m): longitudinal speed of sound 9.709 km/s (293 K, Hill average of single-crystal constants, resonance).", "Measured on MgO (Fm-3m): longitudinal speed of sound 9.71 km/s (298 K).", "Measured on MgO (rock salt, Fm-3m): shear modulus 130 GPa (293 K).", "Measured on MgO (cubic, Fm-3m): shear modulus 128 GPa (polycrystal, 293 K).", "Measured on MgO (Fm-3m): shear modulus 131 GPa.", "Measured on MgO (rock salt, Fm-3m): transverse speed of sound 6.04 km/s (293 K, Hill average of single-crystal constants, resonance).", "Measured on MgO (rock salt, Fm-3m): transverse speed of sound 6.014 km/s (300 K, Hill average of single-crystal constants, ultrasonic pulse).", "Measured on MgO (Fm-3m): transverse speed of sound 6.03 km/s (295 K, Voigt-Reuss-Hill average of measured elastic constants)."], "ground_state": {"method": "r²SCAN", "program": "dft", "energy_above_hull_meV_per_atom": 129, "magnetic_order": "none"}, "notes_on_the_results": {"notes": ["The remaining notes are on the crystal's structure and ground state.", "The crystal lies 129 meV per atom above another structure of this formula, a measured one (COD 9006768) in space group Fm-3m."]}, "run_times": {"this_property": ["r²SCAN relaxation in a fixed cell for the elastic constants, 4 runs (12 atoms, 162 k-points, 5 steps): 17 to 29 s each on 16 vCPUs (Intel Xeon), summing to 88 s.", "r²SCAN relaxation in a fixed cell for the elastic constants (12 atoms, 162 k-points, 2 steps): 17 s on 4 vCPUs (Intel Xeon).", "Together these used 25 vCPU-minutes."]}}